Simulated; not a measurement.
{"formula": "Ca2RhGa2", "space_group": "C2/m", "property": "relaxed structure and formation energy", "method": {"name": "r²SCAN", "program": "dft", "known_error": "On alloys and other crystals with few anions or none in our tests, it missed measured formation enthalpies by 0.05 eV per atom and volumes by 1.5% on average. Its competing phases and elements may have used any of our builds. Put on one zero, their energies agreed within 0.13 meV per atom in nine of ten, but about one magnetic run in fifty ended in another state."}, "notes": ["A learned potential took the relaxation's first steps, and DFT finished it. No distortion of lower symmetry was looked for, except any that an order of spins or orbitals brings, so the crystal may be unstable against one.", "The hull is built from a list of measured and predicted phases of these elements, in the same method. Most of those were relaxed by a learned potential and then loosely by DFT, which in a few left the potential's cell as it was.", "In our tests the cohesive energies of 22 transition metals missed by 0.4 eV per atom on average, and a compound carries its elements' errors in proportion.", "The states at the Fermi level are averaged over about 0.1 eV.", "A label such as Ca1 counts that element's sites, in the structure's order.", "The formation energy is relative to fcc Ca, fcc Rh and α-Ga.", "Our list of phases has no other structure of this formula, so none was compared."], "values": {"formation_energy_eV_per_atom": -0.645, "energy_above_hull_meV_per_atom": 28, "cohesive_energy_eV_per_atom": 3.7, "band_gap_eV": 0.0, "states_at_fermi_level_per_eV_per_atom": 0.44, "unenhanced_sommerfeld_coefficient_mJ_per_K2_per_mol_of_atoms": 1.04, "density_g_per_cm3": 4.83, "volume_Å3_per_atom": 22.19, "magnetic_order": "none", "dimensions_of_bonding": 3, "is_polar": false, "nearest_neighbours_Å": {"Rh–Ga": 2.5, "Ca–Ga": 3.03, "Ca–Rh": 3.11}, "neighbours": {"Ca1": "4 Rh (2 at 3.11, 1 at 3.15 and 1 at 3.18 Å), 7 Ga at 3.14 to 3.28 Å and 3 Ca (1 at 3.61 and 2 at 3.69 Å)", "Ca2": "6 Ga at 3.03 to 3.27 Å, 2 Rh at 3.44 Å and 6 Ca at 3.65 to 3.86 Å", "Rh": "4 Ga (3 at 2.50 and 1 at 2.51 Å), 6 Ca at 3.11 to 3.44 Å and 2 Rh at 3.41 Å", "Ga1": "3 Rh at 2.50 Å, 1 Ga at 2.93 Å and 6 Ca at 3.05 to 3.28 Å", "Ga2": "1 Rh at 2.51 Å, 1 Ga at 2.60 Å (Rh–Ga–Ga 130°) and 7 Ca at 3.03 to 3.27 Å"}, "lowest_mixture_of_other_formulas": [{"formula": "CaRhGa", "space_group": "P4/nmm", "share_of_atoms": 0.6, "formation_energy_eV_per_atom": -0.764, "structure_is_from": "Alexandria"}, {"formula": "CaGa", "space_group": "Cmcm", "share_of_atoms": 0.4, "formation_energy_eV_per_atom": -0.534, "structure_is_from": "the Materials Project"}], "energy_above_that_mixture_meV_per_atom": 28}, "structure": {"cell": {"a": 10.612, "b": 4.438, "c": 10.757, "beta": 118.86}, "sites": [["Ca", "4i", 0.0008, 0, 0.3326], ["Ca", "4i", 0.1949, 0, 0.1129], ["Rh", "4i", 0.2796, 0, 0.6319], ["Ga", "4i", 0.3429, 0, 0.4361], ["Ga", "4i", 0.4939, 0, 0.8764]], "relaxed_in": "r²SCAN", "before_relaxation": {"source": "a calculated one from the Alexandria database", "space_group": "C2/m", "cell": {"a": 10.75, "b": 4.413, "c": 10.818, "beta": 118.16}, "sites": [["Ca", "4i", 0.0017, 0, 0.3328], ["Ca", "4i", 0.1954, 0, 0.1134], ["Rh", "4i", 0.281, 0, 0.6355], ["Ga", "4i", 0.3448, 0, 0.4366], ["Ga", "4i", 0.4978, 0, 0.8768]]}}, "notes_on_the_results": {"notes": ["The relaxed crystal is itself among the listed phases, one from Alexandria.", "No lower state came from starting with parallel or opposed spins."]}, "run_times": {"relaxation_and_ground_state": ["The learned potential PET-MAD, first guess at the structure, which DFT may not use (10 atoms): 12 s on 4 vCPUs (AMD EPYC).", "r²SCAN single point, 4 runs (10 atoms): from 15 s (192 k-points, light settings) to 22 s (50 k-points, spin-polarised) on 4 vCPUs (AMD EPYC), summing to 72 s.", "r²SCAN single point, 8 runs: from 13 s (10 atoms, 192 k-points, spin-polarised, light settings) to 34 s (20 atoms, 96 k-points, spin-polarised, light settings) on 16 vCPUs (AMD EPYC), summing to 2.4 min.", "r²SCAN relaxation (10 atoms, 196 k-points, 7 steps): 16 s on 16 vCPUs (AMD EPYC).", "r²SCAN single point with band energies (10 atoms, 240 k-points, bands at 278 k-points): 21 s on 16 vCPUs (AMD EPYC).", "Together these used 54 vCPU-minutes."]}}